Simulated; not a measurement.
{"formula": "SnNbMoO6", "space_group": "P4_2nm", "property": "Mössbauer parameters", "of": {"nucleus": "119Sn"}, "method": {"name": "r²SCAN", "program": "dft", "known_error": "In our tests its isomer shifts missed 27 measured ones by 0.12 mm/s on average, and its splittings were typically a quarter off, and too large for tin(II)."}, "notes": ["The parameters are for atoms at rest. Velocities are for the γ ray of 23.87 keV. They are calculated without the U, on the structure and in the magnetic order that r²SCAN+U gave. The splitting has the sign of eQVzz, for the excited level's tabulated quadrupole moment Q of −132 mb (Stone, IAEA, INDC(NDS)-0833, 2021).", "The hyperfine field rests on the calculated magnetic order, leaves out its orbital and dipolar parts, and isn't given as a value. At Sb in Pd₂MnSb it was 15% too large (Phys. Rev. C 13, OSTI 7362589).", "The isomer shift is against CaSnO₃ or SnO₂, from the density at the nucleus by a straight line that is fitted to the measured shifts of 27 sites. How well it ranks similar crystals hasn't been tested.", "Spin–orbit coupling is left out, which can move the gradients at and beside Sn. In our tests it moved some heavy elements' by next to nothing, and Bi's in Bi₂Se₃ by over half.", "The gradients are those of the magnetic state, whose order, uneven filling of the orbitals or slight distortion can give a site a gradient or an asymmetry that the structure's symmetry forbids.", "The remaining notes are on the crystal's structure and ground state.", "The gap in r²SCAN+U may be too narrow, but a U on Mo or W can also open a gap in a crystal that is really a metal.", "r²SCAN+U can choose the wrong magnetic order, or give one to a crystal that really has none."], "values": {"sites": {"Sn": {"isomer_shift_mm_per_s": 0.18, "quadrupole_splitting_mm_per_s": 0.36, "Vzz_1e21_V_per_m2": -4.1, "asymmetry": 0.58, "Vzz_axis": "along c", "contact_hyperfine_field_T": null}}}, "structure": {"cell": {"a": 4.781, "c": 9.5}, "sites": [["Sn", "2a", 0, 0, 0], ["Nb", "2a", 0, 0, 0.3359], ["Mo", "2a", 0, 0, 0.6672], ["O", "4c", 0.1876, 0.1876, 0.1716], ["O", "4c", 0.196, 0.196, 0.4889], ["O", "4c", 0.202, 0.202, 0.8376]], "relaxed_in": "r²SCAN+U (U = 2.7 eV on Mo)", "starting_structure": "a calculated one from the Alexandria database"}, "ground_state": {"method": "r²SCAN+U", "program": "dft", "energy_above_hull_meV_per_atom": 16, "magnetic_order": "antiferromagnetic"}, "notes_on_the_results": {"notes": ["At Sn the calculation gives a contact hyperfine field of size 2.5 T.", "By Löwdin's projections, Sn's valence shell holds 0.83 s and 1.44 p electrons, of which the p orbital along the axis of Vzz holds 0.49 electrons, and the two across it 0.47 each on average. These counts move charge from anions to cations, so they compare only between sites with like neighbours, and to about 0.03 electron. In our tests an imbalance of under 0.2 electron followed the gradient poorly. In a few test crystals an s electron was worth about +3.6 mm/s of shift, and a p electron −0.4."]}, "run_times": {"this_property": ["r²SCAN single point (18 atoms, 75 k-points, spin-polarised): 25 s on 4 vCPUs (AMD EPYC).", "r²SCAN single point (18 atoms, 192 k-points, spin-polarised): 14 s on 16 vCPUs (AMD EPYC).", "r²SCAN single point with electric field gradients (18 atoms, 192 k-points, spin-polarised): 23 s on 16 vCPUs (AMD EPYC).", "r²SCAN single point (18 atoms, 192 k-points, spin-polarised): 30 s on 16 vCPUs (AMD EPYC).", "Together these used 20 vCPU-minutes."]}}